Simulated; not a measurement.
{"formula": "Ga(IO3)3", "space_group": "P6_3", "property": "point defect", "of": {"defect": "interstitial Li"}, "method": {"name": "r²SCAN supercell at one k-point, searched from several starting structures in PBEsol, corrected for its size, and set against HSE06's band edges", "program": "VASP 6.6.1, with our DFT code for the band edges and the permittivity, and pydefect 0.10.1 for the correction"}, "notes": ["Charges from +1 to −1 were calculated, in a supercell of 78 atoms whose images lie 10.6 Å apart. There, at one mean-value k-point, away from Γ, VASP relaxed seven defect structures with PBEsol, and then, with r²SCAN, the best at each charge that the defect held. A relaxation stops, often at its first step in the second functional, once it is predicted to gain under 4 meV more in the first or 8 meV in the second, and that gain is counted. One that runs out of steps may have up to 50 meV left. The size correction (after Kumagai and Oba) uses a static permittivity of 6.7 to 8.8 by axis.", "Only its likeliest places were calculated, so a lower one may have been missed. Only the nearest neighbours are listed, so longer bonds may be left out. HSE06 often makes so wide a gap too narrow, by a few tenths of an eV or, in the widest, by over 2 eV, so levels may lie further from one edge or both than is given, and one just inside the true gap may be missed. The edges' error also passes into the formation energies of charged states, and of those with a shallow or localised carrier.", "The remaining notes are on the crystal's structure and ground state.", "The gap in r²SCAN is typically 20 to 30% too narrow, by our tests."], "caution": "Some of these results are doubtful; see the notes after them.", "values": {"host_band_gap_eV": 4.91, "stable_charges": [1, 0], "further_charges_may_be_stable": true, "transition_levels": [{"charges": "+1/0", "above_valence_band_eV": 3.54, "below_conduction_band_eV": 1.37, "kind": "electron localised at the defect"}], "formation_energy_with_fermi_level_at_valence_band_top_eV": {"+1": -2.39, "0": 1.15}, "formation_energy_with_fermi_level_in_mid_gap_eV": 0.06, "growth_for_these_energies": {"chemical_potentials_from_elements_at_0_K_eV": {"Li": -4.04}, "in_equilibrium_with": ["solid Ga₂O₃ from the Materials Project", "solid LiIO₃ from the Materials Project"]}, "unpaired_electrons": {"+1": 0, "0": 1}, "capture_of_a_carrier": {"charge_before": 0, "captures": "hole", "zero_phonon_line_eV": 3.54, "relaxation_energy_eV": 1.73, "mean_phonon_energy_meV": 47, "huang_rhys_factor": 37.1, "classical_barrier_to_nonradiative_capture_eV": 0.47, "emission_peak_if_radiative_eV": 1.81, "emission_width_at_300_K_eV": 0.79}}, "structure": {"cell": {"a": 9.128, "c": 5.308}, "sites": [["Ga", "2b", "1/3", "2/3", 0], ["I", "6c", 0.0226, 0.3364, 0.642], ["O", "6c", 0.0482, 0.2207, 0.8928], ["O", "6c", 0.127, 0.5498, 0.7894], ["O", "6c", 0.1915, 0.7128, 0.2283]], "relaxed_in": "r²SCAN", "starting_structure": "a measured one from the Crystallography Open Database"}, "ground_state": {"method": "r²SCAN", "program": "our DFT code", "energy_above_hull_meV_per_atom": 0, "magnetic_order": "none"}, "notes_on_the_results": {"notes": ["Aligned by the mean electrostatic potential, HSE06's valence-band top lies 0.66 eV below r²SCAN's, and its conduction-band bottom 0.31 eV above r²SCAN's, whose gap is 3.93 eV with the supercell's settings. These values leave out spin–orbit coupling, which narrows the ground state's gap by 0.06 eV. Unless it is said below, a deep level stays put while those edges move, so its depth changes by that edge's shift.", "At the level (+1/0) the electron is localised in an antibonding orbital around one I (one with 3 O neighbours). Its energy is taken from the orbital that it fills, in the distorted cell with that orbital empty, since r²SCAN would spread it out, and moves with the conduction-band bottom from r²SCAN to HSE06.", "At a charge of +1, it has 6 O at 2.13 to 2.18 Å. At a charge of −1, it has 6 O at 2.03 to 2.38 Å, and one O atom has moved 1.0 Å off its site. At a charge of 0 the defect has the localised electron. 42% of its orbital is on one I, with 46% in all on three O nearby. The I's 3 bonds to O, of 1.80 to 1.84 Å, lengthen by between 0.05 and 0.23 Å. At one O, the angle between its two bonds closes from 134° to 112°.", "By these energies the crystal can't form from I₂ and O₂ at 1000 K and 1 bar (−1.06 eV for I and −1.10 eV for O), so the growth that needs the least of those gases is taken, whether or not it is the best. From its element at 0 K, whatever else that would form, it costs 4.04 eV less.", "At a charge of 0 the defect can capture a hole from the valence-band top, which frees 3.54 eV. The atoms then move, by 5.1 amu^½ Å in mass-weighted distance, and give 1.73 eV to phonons, so the emission peaks at 1.81 eV. Of that relaxation, 0.25 eV is the correction for the cell's size, mostly for the ions' polarisation beyond it. The motion and its forces are only those within the cell. By the forces that set off that motion, the phonons' mean energy is 47 meV, and so the Huang–Rhys factor is 37. That makes the band 0.67 eV wide at half its height in the cold, and 0.79 eV at 300 K. The two states' parabolas cross 0.47 eV up, which is the classical barrier to capture without light. Any error in HSE06's gap passes into these energies. Stiff modes rule the phonons' mean energy, so the Huang–Rhys factor is a lower bound. The hole is taken from its band's edge, though by this method it first traps itself in this crystal, by 0.68 eV, which would lower the zero-phonon line by as much. In our tests in GaN, this method's emission peaks were 0.15 to 0.9 eV too low.", "At a charge of −1 the defect has more electrons than its kind usually holds. The extra electrons may be trapped on the host's atoms beside it, and no run shows whether they would be lower if trapped far away.", "A charge more negative than 0 would be unusual for this defect, and isn't counted. By this method an electron also traps itself in the perfect crystal, by 0.92 eV, so no more than the rest of its depth binds it to the defect. Whether a charge more negative than 0 is stable isn't known, since that turns on an energy that this method can't give.", "These numbers aren't settled, and are only for information. With the Fermi level at the valence-band top, the formation energy came out at 4.78 eV at a charge of −1. Counted from the valence-band top, the runs put the level (0/−1) at 3.63 eV.", "With the Fermi level less than 2.39 eV above the valence-band top its energy is below zero, so it would form until it had pushed the Fermi level back."], "on_the_method": {"known_error": "This sort of defect wasn't checked systematically, but donors' levels deeper than 0.1 eV were 0.4 eV from measured ones on average, and anion vacancies' 0.6 eV; formation energies were 0.5 eV off for Schottky and Frenkel pairs, nearly all in halides, and a like calculation of neutral oxygen vacancies was 0.8 eV off."}}, "run_times": {"this_property": ["Our DFT code, r²SCAN single point (26 atoms, 45 k-points): 16 s on 4 vCPUs (AMD EPYC).", "Our DFT code, HSE06 single point with band energies (26 atoms, 16 k-points, bands at 2 k-points): 63 s on 16 vCPUs (AMD EPYC).", "Our DFT code, r²SCAN single point with band energies (26 atoms, 96 k-points, bands at 4 k-points): 23 s on 4 vCPUs (AMD EPYC).", "Our DFT code, r²SCAN DFPT Γ-point phonons, permittivity and Born charges with their ground state (26 atoms, 45 k-points, further k-points of its own for the field's response): 76 s on 16 vCPUs (AMD EPYC).", "pydefect, finite-size charge corrections, 10 runs: 2 to 3 s each on 4 vCPUs, summing to 23 s.", "Its runs, timed or not, include those on the perfect crystal, and any on an element, but not those behind its hull of competing phases."]}}